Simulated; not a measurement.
{"material": "amorphous Al₂₉Hf₂₈Y₂₂Zr₂₁ oxide", "nominal_atomic_percent": {"Al": 10.56, "Hf": 10.2, "O": 63.57, "Y": 8.01, "Zr": 7.65}, "how_its_cells_were_made": "The learned potential PET-MAD-S 1.6 cooled 6 melts of about 98 atoms (starting temperature 4100 to 4500 K) at 90 to 99 K/ps, with its pressure corrected to DFT's, to 45% of their starting temperature, and then to 300 K in a few ps. VASP, in r²SCAN+rVV10 without spin, then relaxed each glass's atoms and volume at 0 K. Springs kept the hot anions from pairing. So fast a quench leaves more disorder than a real glass has, and the composition may really crystallise or unmix.", "cells": 6, "density": {"method": "The volume that VASP's r²SCAN+rVV10 gave after the learned potential's quench.", "known_error": "It was 4% from the measured density (root mean square) in 45 oxide glasses and dense films.", "g_per_cm3": 6.17}, "thermal_conductivity": {"method": "Calculated by the harmonic theory of Allen and Feldman, in r²SCAN+rVV10 without spin, by our plane-wave PAW DFT code. That relaxed each cell's atoms again at its volume, to 0.003 eV/Å, and found its force constants by perturbation theory, at 500 eV and Γ. They were interpolated to 4×4×4 wavevectors, with the long-ranged forces of the Born charges. A mode's diffusivity sums its couplings to the others by the heat flux, and we gave that sum's delta function a Gaussian's standard deviation of 1.2 to 1.3 meV, which is four spacings of the lower half of the modes. The modes have Bose–Einstein statistics, and the structure is frozen at every temperature. Anharmonicity, the long free paths of sound waves, any electrons' heat and a film's interfaces are left out.", "known_error": "It usually reads low, and it failed its check on films. For about 55 bulk oxide glasses at room temperature, it gave a median 0.8 of the measured value, and 0.65 to 1.1 for eight in ten. About a quarter of those were measured as diffusivities, which we multiplied by our own heat capacities. For 19 oxide and nitride films the median was 0.8 too, but that range was 0.5 to 1.6, and it predicted the changes between one laboratory's films no better than assuming none. In–Zn and In–Ga–Zn oxides read 0.45 to 0.75, and no oxide of Hf or Zr could be checked. Other temperatures are nearly unchecked, and the cold values can be much lower still, as Si₃N₄'s was at 100 K.", "numerical_tests": "In tests on three to fourteen oxide cells each, other k-points, a higher cutoff or HSE06 moved the value at 300 K by under 2%. Twice the atoms moved Al₂O₃'s by 2%, and SiO₂'s by −1 ± 8%. VASP's force constants, with our own sum, agreed within 3% in two cells.", "at_300_k_w_per_m_k": 0.907, "its_standard_error_over_the_cells": 0.01, "by_cell_at_300_k_w_per_m_k": {"1": 0.944, "2": 0.923, "3": 0.923, "4": 0.885, "5": 0.907, "6": 0.859}, "thermal_diffusivity_at_300_k_mm2_per_s": 0.362, "by_temperature_w_per_m_k": {"100 K": 0.423, "150 K": 0.603, "200 K": 0.738, "250 K": 0.836, "300 K": 0.907, "400 K": 0.996, "500 K": 1.05, "600 K": 1.08}}, "minimum_thermal_conductivity": {"method": "Cahill and Pohl's formula, for comparison, with the speeds of sound from Voigt's averages of VASP's r²SCAN+rVV10 elastic constants. For those a learned potential proposed how the ions follow a strain.", "known_error": "For about 75 oxides and nitrides, the value at 300 K was a median 1.0 times the measured one, and 0.7 to 1.6 for eight in ten. Such cells' Young's moduli average about a fifth under the measured ones, so the speeds are probably a tenth low.", "longitudinal_and_transverse_speeds_km_per_s": [5.53, 2.95], "at_300_k_w_per_m_k": 1.0, "at_high_temperature_w_per_m_k": 1.2}, "thermodynamics": {"method": "Our harmonic sums over the same r²SCAN+rVV10 modes of our DFT code, at constant volume.", "known_error": "They weren't checked against measurements. They leave out anharmonicity, expansion, the glass transition and the configurational entropy.", "heat_capacity_j_per_g_k": {"100 K": 0.155, "150 K": 0.243, "200 K": 0.313, "250 K": 0.366, "300 K": 0.406, "400 K": 0.457, "500 K": 0.486, "600 K": 0.503}, "vibrational_entropy_at_300_k_j_per_k_and_mole_of_atoms": 18.4, "zero_point_energy_mev_per_atom": 72.0}, "vibrations": {"method": "Our sums over the same harmonic r²SCAN+rVV10 modes and Allen–Feldman diffusivities of our DFT code, with the cells pooled. A participation ratio is 1 where all atoms share a mode's energy equally.", "known_error": "They weren't checked against measurements. In four cells of various glasses, VASP's wavenumbers agreed within about 5 cm⁻¹ (root mean square). So small a cell describes the lowest band poorly, and overstates a localised mode's participation ratio.", "columns": ["per cent of the modes", "their mean diffusivity in mm²/s", "per cent of the conductivity at 300 K", "their mean participation ratio at Γ", "per cent of the infrared intensity at Γ, by the Born charges of every cell"], "by_wavenumber_per_cm": {"0 to 50": [1.2, 1.049, 4.7, 0.16, 0.1], "50 to 100": [5.8, 0.559, 12.1, 0.21, 0.8], "100 to 150": [8.7, 0.435, 13.7, 0.25, 1.6], "150 to 200": [8.5, 0.405, 12.1, 0.33, 3.8], "200 to 250": [8.2, 0.355, 9.9, 0.4, 6.4], "250 to 300": [7.8, 0.326, 8.2, 0.42, 8.7], "300 to 350": [7.5, 0.306, 7.1, 0.42, 10.5], "350 to 400": [7.6, 0.313, 6.9, 0.39, 10.8], "400 to 450": [7.2, 0.308, 5.9, 0.37, 11.9], "450 to 500": [6.8, 0.302, 5.1, 0.35, 9.7], "500 to 550": [6.5, 0.288, 4.3, 0.34, 10.1], "550 to 600": [5.6, 0.276, 3.2, 0.33, 7.4], "600 to 650": [4.4, 0.271, 2.2, 0.29, 4.6], "650 to 700": [4.0, 0.278, 1.9, 0.27, 3.8], "700 to 750": [3.7, 0.253, 1.4, 0.23, 3.6], "750 to 800": [3.2, 0.218, 0.9, 0.17, 2.6], "800 to 850": [1.8, 0.187, 0.4, 0.11, 1.7], "850 to 900": [1.2, 0.104, 0.1, 0.07, 1.2], "900 to 950": [0.4, 0.037, 0.0, 0.03, 0.6]}}, "dielectric_response": {"method": "Perturbation theory in r²SCAN+rVV10 by our DFT code, on a shifted 2×2×2 mesh, with the ions' part from the harmonic modes at Γ. One soft mode can dominate that part in a cell, so these are medians over every cell.", "known_error": "These weren't themselves checked against measurements. In 356 oxide cells both constants were a median 2% above those of a method in VASP, whose static constant erred by about 25% against measured oxides. That one was 1.6 to 1.8 times too high for five of nine films with much La or Zr, and only 0.4 to 0.6 of the four highest measured constants, those of Nb₂O₅, SrTa₂O₆, LaLuO₃ and a bismuth borate.", "electronic_dielectric_constant": 4.01, "static_dielectric_constant": 18.0, "mean_born_charges_e": {"Al": 2.93, "Hf": 4.86, "O": -2.34, "Y": 3.85, "Zr": 4.84}}, "run_times": ["r²SCAN+rVV10 relaxation, perturbation theory with a field and Allen–Feldman sums in our DFT code, 6 runs (96 to 101 atoms): 336 to 642 s each on 16 vCPUs (AMD EPYC)."]}